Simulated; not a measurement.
{"formula": "K2NaPuF6", "space_group": "P2_1/c", "property": "magnetic ground state among collinear orders", "method": {"name": "r²SCAN+U (U = 1 eV on Pu)", "program": "dft", "known_error": "Our tests don't give its error for the magnetic order of a compound of Np or Pu, and it can choose the wrong order, or give one to a crystal that really has none."}, "notes": ["The moments are spins alone, and a site's is that within a sphere whose radius is about 0.4 of its atom's shortest bond.", "The values with spin–orbit coupling rest on a further run, with no atom moved and the spins started along c. All the others leave it out. A small change in an actinide's spin doesn't show that the coupling matters little.", "The moments on plutonium are the spins alone, without the orbital moment, which opposes the spin and is usually as large or larger. The real moments on plutonium, and their order, may be quite different, or they may vanish. With five 5f electrons plutonium's real moment is about 1 μB at most, and with six it is zero, so a larger spin here doesn't mean a larger real moment.", "This is the lowest state found from eight collinear starts.", "With spin–orbit coupling a gap in r²SCAN+U is usually too narrow, so it needn't be nearer the real one than the gap without."], "caution": "Some of these results are doubtful; see the notes after them.", "structure": {"cell": {"a": 6.209, "b": 6.322, "c": 10.574, "beta": 123.73}, "sites": [["K", "4e", 0.2241, 0.0491, 0.7443], ["Na", "2a", 0, 0, 0], ["Pu", "2d", 0.5, 0, 0.5], ["F", "4e", 0.153, 0.2082, 0.4464], ["F", "4e", 0.2347, 0.7164, 0.4418], ["F", "4e", 0.3511, 0.0399, 0.2504]], "relaxed_in": "r²SCAN+U (U = 1 eV on Pu)", "starting_structure": "a calculated one from the Alexandria database"}, "values": {"magnetic_order": "ferromagnetic", "kind_of_order_is_decided_in_this_method": false, "net_moment_μB_per_formula_unit": 5.0, "magnetisation_T": 0.34, "site_moments_μB": {"Pu": 4.37}, "with_spin_orbit": {"sizes_of_spin_moments_μB": {"Pu": 4.22}, "net_spin_moment_μB_per_formula_unit": 4.86}, "without_it_on_the_same_k_points": {"sizes_of_spin_moments_μB": {"Pu": 4.37}, "net_spin_moment_μB_per_formula_unit": 5.0}}, "ground_state": {"method": "r²SCAN+U", "program": "dft", "energy_above_hull_meV_per_atom": 50}, "notes_on_the_results": {"notes": ["The lowest orders that were compared lie within 1 meV per magnetic atom of each other, so in this method the crystal would order only below about 10 K, if at all, unless other pairs of spins couple more strongly.", "The magnetic order is undecided, since the lowest states are too close to rank with confidence. One of them has opposed spins and no net moment, and the values are for another.", "The electrons with a U may settle in several states, and this is the lowest that a search found in this cell."]}}